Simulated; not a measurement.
{"formula": "FeSbO4", "space_group": "Cmmm", "property": "orbital make-up of the electronic states", "method": {"name": "r²SCAN+U (U = 2.5 eV on Fe), with Löwdin's projections of the states", "program": "our DFT code", "known_error": "In our tests on eleven compounds of Cr to Ni, VASP's U, which acts on other orbitals than our DFT code's, gave the d states 1 to 9 points more of the valence edge, in one made the lowest empty state another band's, and moved the d states' centre up by up to 0.4 eV and the anion's p down by up to 0.6 in the five where those were compared, while another choice of orbitals often changes a share by 10 to 60% of itself."}, "notes": ["Our DFT code projects the states on free atoms' orbitals, made orthogonal by Löwdin's method, and our own script averages over energy, so counts and shares are approximate.", "A shell's centre is the mean energy of the middle 80% of its filled states, over all its element's atoms, and its marks are the means around their 10% and 90% points. Its count includes its share of the bonds, so a formally empty shell has one too.", "What a shell has below the lowest energy that is counted, as in the 2s bands of N, O and F, is left out, so its count can be short.", "Energies are from the valence-band top, and states are counted down to −12 eV, or −17 for Sb 5s. A shell may have gaps between its marks, so its centre is a mean and needn't be a level. Weight in a distant band can pull a mark far out, and the centre too.", "The U lowers the filled states of the shell that it acts on and raises the empty ones, so these figures depend on its size.", "The shares of the highest filled and the lowest empty state are means over any states that are degenerate with them. Those within 0.3 eV can differ, since a flatter band nearby can outweigh that state.", "The rest of the states lies in shells that aren't named, such as most elements' outer s, or in no orbital, as between the atoms. Most metals' empty p shells aren't projected on, so their neighbours' counts and shares take in part of that weight.", "These states are calculated without spin–orbit coupling, which would split Sb 5p.", "The remaining notes are on the crystal's structure and ground state.", "In our tests on oxides, the gap in r²SCAN with a U missed measured ones by 0.5 eV on average, and was about as often too wide as too narrow.", "r²SCAN+U can choose the wrong magnetic order, or give one to a crystal that really has none."], "structure": {"cell": {"a": 6.452, "b": 6.693, "c": 3.091}, "sites": [["Fe", "2a", 0, 0, 0], ["Sb", "2c", 0.5, 0, 0.5], ["O", "4h", 0.1968, 0, 0.5], ["O", "4i", 0, 0.3075, 0]], "relaxed_in": "r²SCAN+U (U = 2.5 eV on Fe)", "starting_structure": "a calculated one from the Materials Project"}, "values": {"filled_shells": {"Fe 3d": {"electrons_per_atom": 5.6, "centre_eV": -5.63, "lower_mark_eV": -7.0, "upper_mark_eV": -1.7}, "Sb 5s": {"electrons_per_atom": 0.7, "centre_eV": -8.45, "lower_mark_eV": -9.3, "upper_mark_eV": -5.7}, "Sb 5p": {"electrons_per_atom": 1.0, "centre_eV": -4.95, "lower_mark_eV": -6.7, "upper_mark_eV": -2.8}, "O 2p": {"electrons_per_atom": 5.1, "centre_eV": -2.77, "lower_mark_eV": -6.4, "upper_mark_eV": -0.7}}, "shares_within_0.3_eV_of_the_valence_band_top_percent": {"O 2p": 81, "Fe 3d": 15, "Sb 5p": 1, "the rest": 3}, "shares_within_0.3_eV_of_the_conduction_band_bottom_percent": {"Fe 3d": 65, "Sb 5s": 16, "O 2p": 10, "the rest": 8}, "shares_of_the_highest_filled_state_percent": {"O 2p": 99, "Fe 3d": 1}, "shares_of_the_lowest_empty_state_percent": {"Fe 3d": 35, "Sb 5s": 28, "O 2p": 15, "the rest": 22}}, "ground_state": {"method": "r²SCAN+U", "program": "our DFT code", "energy_above_hull_meV_per_atom": 0, "magnetic_order": "antiferromagnetic"}, "run_times": {"this_property": ["Our DFT code, r²SCAN+U single point with density of states (12 atoms, 150 k-points, 1,452-point k-mesh for the density of states, spin-polarised): 34 s on 16 vCPUs (AMD EPYC)."]}}